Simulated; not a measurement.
{"formula": "TaNbO4", "space_group": "Cmmm", "property": "relaxed structure and formation energy", "method": {"name": "r²SCAN", "program": "dft", "known_error": "On oxides and halides in our tests, it missed measured formation enthalpies by 0.07 eV per atom and volumes by 1% on average. Its competing phases and elements may have used any of our builds. Put on one zero, their energies agreed within 0.13 meV per atom in nine of ten, but about one magnetic run in fifty ended in another state."}, "notes": ["A learned potential took the relaxation's first steps, and DFT finished it. No distortion of lower symmetry was looked for, except any that an order of spins or orbitals brings, so the crystal may be unstable against one.", "The values with spin–orbit coupling rest on a further run, with no atom moved. All the others leave it out.", "The hull is built from a list of measured and predicted phases of these elements, in the same method. Most of those were relaxed by a learned potential and then loosely by DFT, which in a few left the potential's cell as it was.", "In our tests the cohesive energies of 22 transition metals missed by 0.4 eV per atom on average, and a compound carries its elements' errors in proportion.", "The states at the Fermi level are averaged over about 0.1 eV.", "A label such as O1 counts that element's sites, in the structure's order.", "The formation energy is relative to bcc Ta, bcc Nb and O₂ molecules."], "structure": {"cell": {"a": 6.993, "b": 7.002, "c": 2.882}, "sites": [["Ta", "2a", 0, 0, 0], ["Nb", "2c", 0.5, 0, 0.5], ["O", "4h", 0.21, 0, 0.5], ["O", "4i", 0, 0.284, 0]], "relaxed_in": "r²SCAN", "before_relaxation": {"source": "a calculated one from the Alexandria database", "space_group": "Cmmm", "cell": {"a": 7.055, "b": 7.063, "c": 2.93}, "sites": [["Ta", "2a", 0, 0, 0], ["Nb", "2c", 0.5, 0, 0.5], ["O", "4h", 0.2054, 0, 0.5], ["O", "4i", 0, 0.285, 0]]}}, "values": {"formation_energy_eV_per_atom": -2.784, "energy_above_hull_meV_per_atom": 96, "cohesive_energy_eV_per_atom": 7.08, "band_gap_eV": 0.0, "states_at_fermi_level_per_eV_per_atom": 0.45, "unenhanced_sommerfeld_coefficient_mJ_per_K2_per_mol_of_atoms": 1.05, "density_g_per_cm3": 7.95, "volume_Å3_per_atom": 11.76, "magnetic_order": "none", "formation_energy_with_spin_orbit_eV_per_atom": -2.782, "band_gap_with_spin_orbit_eV": 0.0, "states_at_fermi_level_with_spin_orbit_per_eV_per_atom": 0.45, "dimensions_of_bonding": 3, "is_polar": false, "nearest_neighbours_Å": {"Ta–O": 1.99, "Nb–O": 2.03}, "neighbours": {"Ta": "6 O (2 at 1.99 and 4 at 2.06 Å) [TaO₆ octahedron]", "Nb": "6 O (2 at 2.03 and 4 at 2.09 Å) [NbO₆ octahedron]", "O1": "1 Nb at 2.03 Å and 2 Ta at 2.06 Å", "O2": "1 Ta at 1.99 Å and 2 Nb at 2.09 Å"}, "shortest_distances_of_other_pairs_Å": {"Ta–Ta": 2.88, "Nb–Nb": 2.88, "Ta–Nb": 3.78}, "lowest_mixture_of_other_formulas": [{"formula": "Ta2O5", "space_group": "C2/c", "share_of_atoms": 0.583, "formation_energy_eV_per_atom": -3.09, "structure_is_by_analogy": true}, {"formula": "Nb2O3", "space_group": "R-3", "share_of_atoms": 0.417, "formation_energy_eV_per_atom": -2.586, "structure_is_by_analogy": true}], "energy_above_that_mixture_meV_per_atom": 96}, "notes_on_the_results": {"notes": ["Through its 6 O, Ta shares edges with 2 Ta, and corners with 8 Nb. Through its 6 O, Nb shares edges with 2 Nb, and corners with 8 Ta.", "Another structure of this formula, one from OQMD in space group C2/m, lies 39 meV per atom below the crystal. That structure has a formation energy of −2.823 eV per atom and 13.5 Å³ per atom, and is listed with 12 atoms in its primitive cell. On its own mesh of k-points, that structure's gap is 0.3 eV in r²SCAN (a full calculation, which looks between those k-points, may find it up to 1 eV narrower, or closed).", "The relaxed crystal is itself among the listed phases, one built by analogy with a form of NbVO₄.", "Weak moments appear on a coarse mesh of k-points, but not on the finest."]}, "run_times": {"relaxation_and_ground_state": ["The learned potential PET-MAD, first guess at the structure, which DFT may not use (6 atoms): 9 s on 4 vCPUs (Intel Xeon).", "r²SCAN single point, 20 runs: from 5 s (6 atoms, 252 k-points, light settings) to 43 s (6 atoms, 1,200 k-points, spin-polarised) on 4 vCPUs (Intel Xeon), summing to 6.3 min.", "r²SCAN relaxation, 3 runs (6 atoms): from 10 s (1,200 k-points, 5 steps) to 24 s (512 k-points, spin-polarised, 11 steps) on 16 vCPUs (Intel Xeon), summing to 53 s.", "r²SCAN single point with band energies (6 atoms, 576 k-points, bands at 472 k-points): 5 s on 16 vCPUs (Intel Xeon).", "r²SCAN single point with density of states (6 atoms, 250 k-points, 2,000-point k-mesh for the density of states): 14 s on 4 vCPUs (Intel Xeon).", "r²SCAN+SOC single point with density of states (6 atoms, 250 k-points, 2,000-point k-mesh for the density of states): 7 s on 16 vCPUs (AMD EPYC).", "Together these used 44 vCPU-minutes."]}}